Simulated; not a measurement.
{"formula": "Gd2Si2O7", "space_group": "P2_1/c", "property": "phonon spectrum", "method": {"name": "harmonic phonons by finite displacements in r²SCAN", "program": "The DFT code for the forces and phonopy 4.13 for the interpolation, with our own scripts for the force constants and sums", "known_error": "In our tests of r²SCAN on magnetic insulators, mostly with a U, the highest optical frequency at Γ, without any longitudinal shift, was typically 1% from the measured one and at worst 35% (17 crystals), and the entropy, which lacks the spins' part, up to 22% too low (4)."}, "notes": ["The force constants are from frozen waves at 8 distinct wavevectors, on a superlattice that is at least 9 Å across.", "The LO–TO splitting is from Born charges and ε∞ found by perturbation theory with PBEsol, on the crystal as relaxed in PBEsol, so the longitudinal modes and the highest frequency are less sure than the rest.", "The optical frequencies at Γ are without the shift of the longitudinal modes.", "On a superlattice under 10 Å across the displacements may be off by 5% or more, since it has few of the long waves on which they rest.", "The sums over the modes are given whether or not the crystal survives to each temperature, and leave out anharmonicity, thermal expansion and the spins' part.", "An instability between the calculated wavevectors could be missed, as could a weak one to a uniform strain.", "The Debye temperature is that of a Debye spectrum with the same mean frequency, and can lie far from the usual one, which rests on the sound waves.", "The dispersion's lines are in the reciprocal axes of the conventional cell, and run from Γ up to the wave that doubles the primitive cell. A point with * is interpolated, which is least sure for the lowest branches, and can make a real mode imaginary. At ζ = 0 the longitudinal modes have their shift for that direction. On a superlattice under 10 Å across, a low mode with * can be off by half or more, as one was in our test of HfVGe.", "Wavevectors q are in the reciprocal axes of the conventional cell.", "The remaining notes are on the crystal's structure and ground state.", "A crystal with this formula and space group has been made, but this one began from another, predicted structure, and needn't have the same arrangement of atoms.", "The gap in r²SCAN is typically 20 to 30% too narrow, by our tests.", "r²SCAN can choose the wrong magnetic order, or give one to a crystal that really has none."], "caution": "The crystal's structure or ground state is in some doubt; see the notes after the results.", "values": {"has_imaginary_modes": false, "highest_frequency_cm-1": 1126, "optical_frequencies_at_gamma_cm-1": [52, 78, 83, 94, 96, 110, 139, 143, 147, 149, 152, 167, 171, 190, 193, 195, 200, 210, 214, 226, 247, 250, 253, 294, 296, 308, 322, 326, 344, 377, 392, 397, 400, 406, 423, 423, 461, 464, 467, 472, 484, 498, 503, 504, 550, 558, 565, 650, 650, 837, 841, 881, 890, 901, 906, 908, 926, 927, 937, 939, 949, 1069, 1105], "highest_longitudinal_frequency_at_gamma_cm-1": 1126, "frequencies_at_zone_boundary_cm-1": {"q = (0, 1/2, 0)": [35, 35, 61, 61, 77, 77, 97, 97, 113, 113, 141, 141, 155, 155, 166, 166, 194, 194, 197, 197, 211, 211, 242, 242, 266, 266, 297, 297, 323, 323, 335, 335, 381, 381, 401, 401, 404, 404, 460, 460, 464, 464, 480, 480, 505, 505, 550, 550, 572, 572, 650, 650, 838, 838, 896, 896, 907, 907, 926, 926, 938, 938, 949, 949, 1108, 1108], "q = (1/2, 0, 0)": [53, 59, 82, 96, 100, 102, 105, 116, 122, 124, 140, 140, 155, 158, 167, 174, 184, 184, 215, 216, 218, 221, 251, 258, 259, 271, 294, 307, 312, 317, 343, 351, 365, 372, 373, 379, 410, 422, 434, 449, 464, 469, 485, 497, 498, 507, 513, 529, 542, 543, 646, 656, 845, 866, 867, 874, 895, 905, 915, 918, 920, 937, 1001, 1031, 1070, 1090], "q = (0, 0, 1/2)": [53, 53, 84, 84, 89, 89, 118, 118, 135, 135, 147, 147, 153, 153, 175, 175, 189, 189, 210, 210, 227, 227, 237, 237, 254, 254, 311, 311, 336, 336, 338, 338, 388, 388, 396, 396, 410, 410, 449, 449, 458, 458, 466, 466, 485, 485, 534, 534, 558, 558, 658, 658, 852, 852, 872, 872, 899, 899, 929, 929, 947, 947, 987, 987, 1087, 1087], "q = (1/2, 1/2, 1/2)": [56, 56, 83, 83, 88, 88, 105, 105, 113, 113, 133, 133, 152, 152, 154, 154, 184, 184, 210, 210, 224, 224, 246, 246, 254, 254, 294, 294, 319, 319, 322, 322, 368, 368, 393, 393, 412, 412, 423, 423, 460, 460, 504, 504, 518, 518, 526, 526, 543, 543, 654, 654, 838, 838, 892, 892, 903, 903, 921, 921, 943, 943, 968, 968, 1077, 1077], "q = (1/2, 1/2, 0)": [58, 58, 83, 83, 94, 94, 115, 115, 128, 128, 140, 140, 161, 161, 167, 167, 184, 184, 206, 206, 226, 226, 258, 258, 263, 263, 300, 300, 308, 308, 356, 356, 360, 360, 396, 396, 406, 406, 437, 437, 463, 463, 495, 495, 507, 507, 516, 516, 543, 543, 652, 652, 855, 855, 870, 870, 899, 899, 917, 917, 930, 930, 1017, 1017, 1079, 1079], "q = (0, 1/2, 1/2)": [60, 60, 74, 74, 104, 104, 108, 108, 129, 129, 150, 150, 173, 173, 175, 175, 184, 184, 202, 202, 228, 228, 232, 232, 257, 257, 311, 311, 336, 336, 341, 341, 373, 373, 390, 390, 432, 432, 445, 445, 460, 460, 463, 463, 498, 498, 519, 519, 559, 559, 659, 659, 851, 851, 872, 872, 900, 900, 929, 929, 950, 950, 981, 981, 1089, 1089], "q = (1/2, 0, 1/2)": [70, 70, 76, 76, 83, 83, 114, 114, 116, 116, 133, 133, 143, 143, 161, 161, 183, 183, 207, 207, 224, 224, 251, 251, 252, 252, 294, 294, 313, 313, 326, 326, 360, 360, 397, 397, 409, 409, 434, 434, 458, 458, 504, 504, 516, 516, 527, 527, 542, 542, 654, 654, 838, 838, 891, 891, 905, 905, 920, 920, 941, 941, 970, 970, 1077, 1077]}, "dispersion_cm-1": {"(ζ, 0, 0)": {"ζ = 0": [0, 0, 0, 52, 78, 83, 95, 96, 110, 139, 143, 147, 149, 152, 167, 171, 190, 193, 200, 209, 214, 226, 234, 247, 253, 291, 294, 303, 308, 322, 326, 344, 377, 392, 397, 400, 406, 423, 424, 464, 467, 472, 472, 484, 498, 503, 504, 551, 558, 570, 650, 650, 837, 848, 881, 890, 901, 908, 926, 927, 937, 937, 949, 1023, 1069, 1117], "ζ = 1/4*": [47, 64, 68, 76, 86, 89, 98, 115, 116, 131, 135, 139, 150, 161, 165, 168, 178, 189, 208, 210, 221, 226, 245, 250, 254, 284, 299, 304, 304, 321, 337, 351, 361, 375, 386, 397, 414, 416, 423, 456, 466, 482, 484, 491, 492, 500, 507, 545, 548, 555, 648, 655, 846, 846, 880, 882, 898, 898, 916, 924, 926, 948, 975, 1028, 1070, 1103], "ζ = 1/2": [53, 59, 82, 96, 100, 102, 105, 116, 122, 124, 140, 140, 155, 158, 167, 174, 184, 184, 215, 216, 218, 221, 251, 258, 259, 271, 294, 307, 312, 317, 343, 351, 365, 372, 373, 379, 410, 422, 434, 449, 464, 469, 485, 497, 498, 507, 513, 529, 542, 543, 646, 656, 845, 866, 867, 874, 895, 905, 915, 918, 920, 937, 1001, 1031, 1070, 1090]}, "(0, ζ, 0)": {"ζ = 0": [0, 0, 0, 52, 78, 83, 94, 96, 111, 139, 143, 149, 149, 152, 167, 171, 193, 195, 198, 200, 210, 217, 226, 250, 253, 280, 294, 296, 308, 326, 336, 344, 377, 392, 397, 400, 406, 423, 423, 461, 464, 467, 472, 498, 503, 504, 545, 558, 565, 573, 650, 650, 837, 841, 890, 901, 906, 908, 926, 927, 937, 939, 945, 949, 1105, 1107], "ζ = 1/4*": [19, 32, 47, 52, 76, 81, 85, 101, 114, 131, 139, 145, 151, 154, 165, 171, 194, 195, 197, 199, 210, 213, 233, 248, 257, 275, 296, 297, 313, 328, 333, 342, 377, 392, 395, 399, 404, 409, 445, 462, 464, 467, 473, 492, 504, 505, 546, 554, 569, 573, 650, 650, 837, 840, 892, 899, 906, 908, 926, 927, 937, 938, 946, 950, 1106, 1108], "ζ = 1/2": [35, 35, 61, 61, 77, 77, 97, 97, 113, 113, 141, 141, 155, 155, 166, 166, 194, 194, 197, 197, 211, 211, 242, 242, 266, 266, 297, 297, 323, 323, 335, 335, 381, 381, 401, 401, 404, 404, 460, 460, 464, 464, 480, 480, 505, 505, 550, 550, 572, 572, 650, 650, 838, 838, 896, 896, 907, 907, 926, 926, 938, 938, 949, 949, 1108, 1108]}, "(0, 0, ζ)": {"ζ = 0": [0, 0, 0, 52, 78, 83, 96, 97, 110, 139, 145, 147, 149, 162, 167, 171, 190, 193, 195, 200, 214, 215, 226, 247, 253, 258, 294, 308, 322, 326, 344, 345, 377, 392, 397, 401, 406, 423, 424, 463, 464, 467, 472, 484, 498, 503, 535, 551, 558, 587, 650, 650, 837, 854, 881, 890, 901, 908, 923, 926, 927, 937, 949, 1006, 1069, 1116], "ζ = 1/4*": [46, 50, 60, 75, 80, 91, 92, 118, 122, 128, 137, 146, 159, 163, 174, 181, 181, 186, 204, 208, 220, 220, 228, 250, 252, 252, 306, 310, 323, 327, 345, 345, 378, 393, 399, 399, 412, 417, 421, 461, 463, 464, 468, 482, 487, 494, 537, 538, 557, 572, 651, 659, 842, 856, 877, 881, 898, 900, 931, 933, 937, 940, 961, 1003, 1074, 1104], "ζ = 1/2": [53, 53, 84, 84, 89, 89, 118, 118, 135, 135, 147, 147, 153, 153, 175, 175, 189, 189, 210, 210, 227, 227, 237, 237, 254, 254, 311, 311, 336, 336, 338, 338, 388, 388, 396, 396, 410, 410, 449, 449, 458, 458, 466, 466, 485, 485, 534, 534, 558, 558, 658, 658, 852, 852, 872, 872, 899, 899, 929, 929, 947, 947, 987, 987, 1087, 1087]}}, "density_of_states": {"bin_width_cm-1": 100, "percent_of_modes": [9, 18, 13, 14, 13, 8, 3, 0, 7, 10, 3, 0]}, "mean_frequency_cm-1": 435, "mean_frequency_by_element_cm-1": {"Gd": 136, "Si": 588, "O": 477}, "debye_temperature_of_the_mean_frequency_K": 835, "widest_gap_cm-1": 167, "branch_groups": [{"branches": 50, "range_cm-1": [0, 594], "kinetic_energy_percent": {"O": 63, "Gd": 24, "Si": 13}}, {"branches": 2, "range_cm-1": [646, 668], "kinetic_energy_percent": {"Si": 57, "O": 43}}, {"branches": 12, "range_cm-1": [835, 1037], "kinetic_energy_percent": {"O": 67, "Si": 33}}, {"branches": 2, "range_cm-1": [1069, 1126], "kinetic_energy_percent": {"O": 84, "Si": 16}}], "zero_point_energy_meV_per_atom": 80.9, "vibrational_free_energy_meV_per_atom": {"50 K": 81, "100 K": 79, "200 K": 70, "298 K": 54, "600 K": -27, "1000 K": -188}, "vibrational_entropy_J_per_K_mol_atoms": {"50 K": 1.5, "100 K": 5.0, "200 K": 12.3, "298 K": 18.5, "600 K": 32.4, "1000 K": 44.2}, "isochoric_heat_capacity_J_per_K_mol_atoms": {"50 K": 3.1, "100 K": 7.5, "200 K": 13.6, "298 K": 17.3, "600 K": 22.1, "1000 K": 23.8}, "isochoric_specific_heat_at_298_K_J_per_g_K": 0.395, "mean_on_site_force_constant_N_per_m": {"Gd": 234, "Si": 716, "O": 291}, "rms_displacement_along_one_axis_at_298_K_Å": {"Gd": 0.074, "Si": 0.067, "O": 0.096}, "rms_displacement_along_one_axis_at_0_K_Å": {"Gd": 0.032, "Si": 0.04, "O": 0.059}, "rms_displacement_by_axis_at_298_K_Å": {"Gd": {"a": 0.085, "b": 0.066, "c": 0.069}, "Si": {"a": 0.064, "b": 0.067, "c": 0.07}, "O": {"a": 0.095, "b": 0.095, "c": 0.098}}}, "structure": {"cell": {"a": 4.71, "b": 11.03, "c": 5.668, "beta": 95.92}, "sites": [["Gd", "4e", 0.3861, 0.1499, 0.5933], ["Si", "4e", 0.1397, 0.6111, 0.3587], ["O", "2a", 0, 0, 0], ["O", "4e", 0.1177, 0.1999, 0.2468], ["O", "4e", 0.2922, 0.5526, 0.1379], ["O", "4e", 0.3741, 0.6815, 0.5389]], "relaxed_in": "r²SCAN", "starting_structure": "a calculated one from the Open Quantum Materials Database"}, "ground_state": {"method": "r²SCAN", "program": "dft", "energy_above_hull_meV_per_atom": 9, "magnetic_order": "antiferromagnetic"}, "notes_on_the_results": {"notes": ["The zone's boundary is listed only where a wave doubles the cell. The softest mode there has 71% of its kinetic energy on Gd and 19% on O.", "The forces are those of its calculated antiferromagnetic order at 0 K.", "The remaining notes are on the crystal's structure and ground state.", "The crystal lies 9 meV per atom above another structure of this formula, a measured one (COD 8103805) in space group P-1."]}, "run_times": {"this_property": ["r²SCAN single point, 159 runs (spin-polarised): from 13 s (22 atoms, 48 k-points) to 71 s (44 atoms, 24 k-points) on 16 vCPUs (AMD EPYC), summing to 1.7 h.", "PBEsol single point (22 atoms, 30 k-points, spin-polarised): 21 s on 4 vCPUs (AMD EPYC).", "PBEsol single point (22 atoms, 144 k-points, spin-polarised): 22 s on 16 vCPUs (AMD EPYC).", "PBEsol relaxation (22 atoms, 30 k-points, spin-polarised, 5 steps): 16 s on 16 vCPUs (AMD EPYC).", "PBEsol single point with band energies, 2 runs (22 atoms, 144 k-points, spin-polarised): 34 s (bands at 30 k-points) and 57 s (bands at 88 k-points) on 16 vCPUs (AMD EPYC).", "PBEsol DFPT permittivity and Born charges with their ground state (22 atoms, 40 k-points, further k-points of its own for the field's response, spin-polarised): 46 s on 16 vCPUs (AMD EPYC).", "phonopy, phonon spectrum and thermal properties from given force constants (22 atoms): 6 s on 4 vCPUs (AMD EPYC).", "phonopy, phonon density of states from given force constants (22 atoms): 2 s on 4 vCPUs (AMD EPYC).", "phonopy, phonon dispersion from given force constants (22 atoms): 2 s on 4 vCPUs (AMD EPYC).", "Together these used 28 vCPU-hours."]}}